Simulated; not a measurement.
{"material": "amorphous Ta₅₆Si₂₉Hf₁₅ oxide", "family": "optical oxide films and glasses", "design": {"base": "Ta", "second": "Si", "second_percent": 29, "third": "Hf", "third_percent": 15, "fourth": null, "fourth_percent": 0}, "nominal_atomic_percent": {"Hf": 4.57, "O": 69.51, "Si": 8.84, "Ta": 17.07}, "method": "One cell of this glass, which learned potentials quenched from the melt and DFT then relaxed. One cell's values scatter about the glass's. Springs kept the hot anions from pairing. So fast a quench leaves more disorder than a real glass has, and the composition may really crystallise or unmix. VASP then calculated the cells in r²SCAN+rVV10 at one k-point, without spin. A cell counts as relaxed if no force is over 0.15 eV/Å. A learned potential proposes how the ions follow a strain or a field, and directions in which it slides are pinned. That can leave one cell's modulus a fifth too high. The moduli are Voigt's averages, an upper bound. Neighbours are counted within 1.32 times the cation's usual distance to its three nearest anions, and their means are over the cations. The mean bond length averages each kind of bond's median. The formation energy is from the elements' crystals and molecules, whose runs had their own cutoff and k-meshes, with no correction. The electrons' responses are plain r²SCAN's. The spectrum is of independent electrons on a finer mesh, with the empty bands raised by HSE06's shift. Tauc's line is fitted where α is 30,000 to 200,000 per cm, and no gap is given where it ends well below the cells' lowest transitions. The index is at 633 nm, from ε∞ in a finite field, with that spectrum's dispersion.", "check_against_measurements": {"summary": "Against measurements on dense films and bulk glasses of oxides and oxynitrides, this method's mean error, and its root-mean-square error in a change, were: density 1% low and 5% (45 cases); Young's modulus 18% low and 21% (29 cases); index 1% high and 3% (34 cases); dielectric constant κ 3% low and 37% (76 cases); Tauc gap 13% low and 23% (31 cases, and 1 with no value). Over amorphous materials of all sorts, they were 1% high and 2% for 50 bond lengths, and 1% high and 13% for 53 coordination numbers. No formation energy or thermal conductivity was compared.", "properties": {"density": {"bar": "met", "least_change_taken_as_resolved": "12%"}, "Young's modulus": {"bar": "missed, with an error in a change of 21% (23% among films), against a bar of 11% and 64% for predicting no change", "least_change_taken_as_resolved": "26%"}, "refractive index": {"bar": "missed, with an error in a change of 4.1% among films, against a bar of 3.5% and 19% for predicting no change", "least_change_taken_as_resolved": "7%"}, "dielectric constant κ": {"bar": "missed, with an error in a change of 37% (45% among films), against a bar of 15% and 90% for predicting no change", "least_change_taken_as_resolved": "57%"}, "Tauc gap": {"bar": "missed, with an error in a change of 23%, against a bar of 9% and 39% for predicting no change", "least_change_taken_as_resolved": "26%"}, "mean bond length": {"bar": "missed, with an error in a change of 2.7% among films, against a bar of 2% and 22% for predicting no change", "least_change_taken_as_resolved": "4%"}, "mean coordination number": {"bar": "missed, with an error in a change of 13% (15% among films), against a bar of 10% and 69% for predicting no change", "least_change_taken_as_resolved": "17%"}}}, "atoms_in_the_cell": {"Hf": 4, "O": 71, "Si": 9, "Ta": 18}, "density_g_per_cm3": 6.334, "youngs_modulus_gpa": 92.741, "mean_coordination": 5.129, "mean_bond_length_angstrom": 1.892, "formation_energy_ev_per_atom": -3.088, "static_dielectric_constant": 12.599, "refractive_index": 1.929, "tauc_gap_ev": 4.904, "bulk_modulus_gpa": 60.68, "shear_modulus_gpa": 37.237, "electronic_dielectric_constant": 3.596, "hse06_gap_between_levels_at_gamma_ev": 4.909, "failures": [], "structure_from_the_learned_potential": {"cubic_cell_side_angstrom": 11.233, "positions_angstrom": {"Hf": [[3.775, 6.937, 0.84], [1.486, 0.122, 3.511], [3.032, 3.667, 0.375], [6.063, 9.115, 0.776]], "O": [[7.166, 9.819, 10.53], [9.291, 2.039, 3.271], [7.149, 1.942, 5.16], [3.947, 1.841, 11.059], [4.779, 9.185, 8.996], [7.103, 8.336, 8.467], [4.699, 4.372, 10.711], [5.521, 0.486, 9.279], [2.825, 8.262, 5.528], [8.333, 0.061, 8.559], [7.753, 10.797, 4.645], [0.977, 7.083, 7.381], [6.41, 10.628, 6.871], [4.962, 3.09, 8.46], [9.514, 9.189, 3.347], [7.036, 3.216, 9.986], [3.152, 3.675, 6.758], [0.163, 10.457, 7.427], [4.903, 10.898, 0.482], [6.244, 5.44, 8.842], [0.342, 7.585, 10.129], [6.403, 2.036, 1.346], [4.641, 1.497, 6.322], [8.806, 7.252, 10.945], [2.222, 8.976, 8.301], [6.636, 8.133, 4.57], [7.499, 7.912, 1.82], [9.72, 7.167, 8.198], [0.58, 4.422, 6.274], [6.095, 4.149, 3.572], [11.116, 8.694, 5.454], [1.712, 5.316, 4.119], [11.01, 7.132, 3.48], [3.694, 6.617, 8.656], [9.743, 3.017, 0.764], [10.488, 4.364, 3.596], [1.125, 4.014, 1.752], [3.153, 0.041, 2.525], [1.482, 3.003, 10.416], [4.603, 6.318, 4.211], [4.604, 8.297, 1.909], [2.874, 8.227, 10.605], [0.872, 9.548, 3.105], [8.487, 0.994, 11.005], [4.78, 9.941, 4.89], [2.423, 5.63, 10.887], [1.8, 10.773, 5.578], [5.339, 1.072, 3.619], [3.526, 2.654, 2.061], [9.814, 1.597, 6.406], [6.726, 10.28, 2.307], [3.029, 10.905, 9.858], [8.256, 4.141, 5.047], [1.075, 5.02, 8.764], [4.112, 5.178, 1.917], [9.816, 5.98, 5.728], [7.753, 4.658, 0.931], [5.216, 7.472, 6.807], [10.686, 0.147, 4.621], [10.458, 1.511, 9.467], [10.4, 5.845, 1.324], [10.09, 4.193, 8.369], [1.358, 2.024, 4.804], [9.979, 10.063, 10.051], [0.487, 1.298, 2.194], [2.005, 7.012, 1.846], [3.687, 3.827, 4.272], [8.534, 6.094, 3.323], [1.102, 2.024, 7.613], [5.784, 3.902, 6.153], [5.497, 7.378, 10.78]], "Si": [[4.352, 0.465, 10.37], [6.774, 3.546, 4.929], [5.704, 4.05, 9.516], [4.607, 4.859, 3.447], [4.631, 3.031, 6.899], [3.233, 9.35, 9.485], [9.359, 0.336, 9.792], [10.974, 8.685, 3.837], [9.306, 5.187, 4.416]], "Ta": [[0.36, 0.709, 6.397], [9.885, 8.15, 9.757], [10.797, 5.674, 7.33], [1.958, 6.63, 9.337], [0.306, 3.016, 8.993], [4.744, 7.957, 5.144], [7.646, 9.128, 3.398], [7.784, 2.674, 0.361], [4.571, 1.152, 1.933], [5.717, 0.262, 5.344], [8.598, 6.22, 1.391], [8.983, 1.055, 4.795], [2.02, 3.766, 5.229], [1.41, 8.943, 6.535], [5.606, 7.221, 8.797], [0.813, 5.862, 2.556], [6.711, 10.29, 8.744], [10.814, 2.895, 2.228]]}}, "structure_relaxed_by_dft": {"cubic_cell_side_angstrom": 11.201, "positions_angstrom": {"Hf": [[3.812, 6.865, 0.795], [1.499, 0.115, 3.503], [3.016, 3.656, 0.383], [6.046, 9.078, 0.753]], "O": [[7.2, 9.753, 10.494], [9.238, 2.047, 3.205], [7.114, 1.933, 5.168], [3.955, 1.862, 11.011], [4.788, 9.16, 8.978], [7.11, 8.302, 8.42], [4.702, 4.417, 10.715], [5.533, 0.494, 9.248], [2.787, 8.233, 5.5], [8.327, 0.061, 8.54], [7.71, 10.775, 4.613], [0.975, 7.06, 7.376], [6.411, 10.587, 6.845], [4.935, 3.092, 8.471], [9.481, 9.16, 3.327], [7.022, 3.193, 9.978], [3.141, 3.713, 6.77], [0.174, 10.43, 7.414], [4.889, 10.859, 0.456], [6.256, 5.416, 8.808], [0.333, 7.593, 10.102], [6.368, 2.019, 1.364], [4.619, 1.509, 6.328], [8.797, 7.212, 10.91], [2.229, 8.916, 8.283], [6.592, 8.108, 4.539], [7.477, 7.888, 1.802], [9.684, 7.189, 8.158], [0.581, 4.457, 6.25], [6.083, 4.123, 3.57], [11.051, 8.653, 5.451], [1.756, 5.291, 4.081], [10.991, 7.098, 3.467], [3.689, 6.581, 8.64], [9.75, 3.021, 0.695], [10.486, 4.338, 3.599], [1.147, 4.011, 1.715], [3.155, 11.19, 2.506], [1.488, 2.983, 10.392], [4.575, 6.263, 4.219], [4.619, 8.216, 1.906], [2.885, 8.207, 10.583], [0.866, 9.519, 3.105], [8.458, 0.973, 11.012], [4.735, 9.926, 4.887], [2.403, 5.61, 10.85], [1.777, 10.729, 5.557], [5.306, 1.073, 3.623], [3.492, 2.619, 2.061], [9.782, 1.617, 6.364], [6.673, 10.256, 2.286], [3.024, 10.891, 9.807], [8.258, 4.104, 5.029], [1.02, 5.02, 8.762], [4.084, 5.133, 1.929], [9.775, 5.981, 5.712], [7.716, 4.629, 0.955], [5.185, 7.461, 6.777], [10.642, 0.151, 4.594], [10.417, 1.516, 9.443], [10.376, 5.791, 1.327], [10.017, 4.189, 8.347], [1.358, 1.988, 4.829], [9.986, 10.061, 10.067], [0.495, 1.31, 2.206], [2.031, 7.023, 1.815], [3.684, 3.754, 4.283], [8.513, 6.085, 3.322], [1.096, 2.053, 7.59], [5.778, 3.911, 6.163], [5.494, 7.348, 10.726]], "Si": [[4.346, 0.485, 10.322], [6.76, 3.541, 4.936], [5.698, 4.048, 9.517], [4.582, 4.809, 3.455], [4.612, 3.045, 6.904], [3.235, 9.331, 9.46], [9.333, 0.34, 9.791], [10.933, 8.652, 3.829], [9.296, 5.17, 4.402]], "Ta": [[0.348, 0.741, 6.376], [9.839, 8.161, 9.729], [10.728, 5.674, 7.332], [1.94, 6.641, 9.301], [0.289, 3.027, 8.989], [4.695, 7.933, 5.104], [7.61, 9.109, 3.382], [7.766, 2.663, 0.391], [4.559, 1.13, 1.922], [5.699, 0.276, 5.336], [8.575, 6.2, 1.39], [8.947, 1.065, 4.745], [2.011, 3.752, 5.238], [1.376, 8.932, 6.524], [5.604, 7.19, 8.735], [0.855, 5.857, 2.527], [6.704, 10.255, 8.711], [10.788, 2.909, 2.193]]}}, "run_times": ["melt and quench on the learned potential PET-MAD-S 1.6 (with VASP's single points, to correct its pressure), 6 runs (98 to 102 atoms): 4,485 to 6,664 s each on 4 vCPUs (AMD EPYC, Intel Xeon).", "r²SCAN+rVV10 relaxation in VASP, 6 runs (98 to 102 atoms): 371 to 1,448 s each on 16 vCPUs (AMD EPYC, Intel Xeon).", "r²SCAN response to a field in VASP, 4 runs (98 to 102 atoms): 1,112 to 2,909 s each on 16 vCPUs (AMD EPYC, Intel Xeon).", "r²SCAN+rVV10 force constants in VASP, 4 runs (98 to 102 atoms): 463 to 722 s each on 16 vCPUs (AMD EPYC, Intel Xeon).", "r²SCAN+rVV10 elastic constants in VASP, 6 runs (98 to 102 atoms): 665 to 1,704 s each on 16 vCPUs (AMD EPYC, Intel Xeon).", "HSE06 levels in VASP, 4 runs (98 to 102 atoms): 172 to 331 s each on 16 vCPUs (AMD EPYC, Intel Xeon).", "r²SCAN optical spectrum in VASP, 4 runs (98 to 102 atoms): 542 to 812 s each on 16 vCPUs (AMD EPYC, Intel Xeon)."]}